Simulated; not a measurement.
{"formula": "BN", "crystal": "cubic BN", "space_group": "F-43m", "property": "how much a point defect lowers the lattice thermal conductivity", "of": {"defect": "Al between the atoms", "charge": 1, "unpaired_electrons": 0, "masses_amu": {"Al": 27.0}, "1e20_per_cm3_as_percent_of_the_atoms": 0.059}, "series": ["Defects between the atoms in cubic BN, at a charge of +1, as scatterers of heat", "Al between the atoms in cubic BN, at each charge, as a scatterer of heat", "Al between the atoms in different crystals, at a charge of +1, as a scatterer of heat"], "method": {"programs": "VASP 6.6.1 for the forces, phono3py 4.13 for three-phonon scattering and the Boltzmann equation, FourPhonon 1.3 for four-phonon scattering, and our own scripts for the sum over the three lowest branches, isotope scattering (by Tamura's formula), relaxations, force constants and T-matrix", "steps": ["The defect's spin and starting structure were taken from a separate search of ours in VASP, among several structures. By that search's energies in r²SCAN, set against HSE06's band edges, this is its stable charge for Fermi levels from 2.08 to 3.6 eV above the valence-band top, in a gap of 5.79 eV.", "It was relaxed in r²SCAN in supercells of 64 and 216 sites, and from r²SCAN's structure in HSE06 and in PBEsol in 64, each at that method's own lattice constants, in a uniform background charge. Since one k-point can distort a defect in the small supercell, r²SCAN relaxed it there with 4 symmetric ones, and the force that one alone then leaves was taken out of the other two methods' relaxations. Its distances and stretching constants are given for the large supercell in r²SCAN, and for the small one in the other two.", "In each of those, force constants were calculated for the guest and its first neighbours, and for any far-moved or spin-bearing atoms and their neighbours, by moves of ±0.02 Å, with symmetry used for equivalent atoms. In r²SCAN's small supercell that was done for the nearest 21 atoms, out to about the second neighbours, and every method takes the outer ones' part from there. HSE06 and PBEsol take the change from the small supercell to the large one from r²SCAN. Further out, to about 7 Å, the change in the force constants comes from the defect's strain and the pure crystal's third-order constants.", "Each phonon's rate of scattering is the T-matrix's, which holds to all orders for one defect in an endless crystal (after Mingo and others, 2010). It's averaged over the defect's orientations, multiplied by the concentration, and added to the phonon's other rates. A rate that is given for a frequency is a weighted mean over the phonons within about 12% of it, each scaled to it as the fourth power (or within about 20% and as the square, for the pure crystal's). So near a sharp resonance it can be far from the rate at that very frequency. Mass and bonds interfere, so their separate parts don't add up to the whole. A resonance here is a frequency at which one scattering channel's phase shift rises through an odd multiple of π/2, where that channel scatters as strongly as it can. It may be sharp or very broad, and is counted only if the shift goes on by at least 0.1π before it falls back. The shifts are found with the crystal's spectrum smoothed over about 0.2% of its highest frequency, so a resonance that needs a sharper feature of that spectrum, such as a flat band's edge, isn't counted. In 200 tests on coarser grids of frequencies and wavevectors, 96% gave the same result within 3%. In the others the lowest resonance moved by up to 60%, or was found on only one grid.", "The pure crystal was relaxed in each method, at 0 K and with no thermal expansion. HSE06's was relaxed in r²SCAN with the hybrid's change in the forces and stress added, as found in a supercell of 64 atoms.", "Its harmonic force constants come from moving each atom by ±0.02 Å, in r²SCAN in a supercell of 216 atoms. HSE06's and PBEsol's are those, plus the method's own difference from r²SCAN in 64 atoms. Each supercell has one k-point, away from Γ, and a cutoff of 420 eV. The dipoles' long-range part has VASP's Born charges in PBEsol, and the electronic permittivity in r²SCAN from our DFT code. It's multiplied by 0.97 in HSE06 and 0.83 in PBEsol, as fitted to their distant force constants.", "Its third- and fourth-order constants were fitted to the forces in small, randomly shaken supercells, in r²SCAN and in PBEsol. HSE06 has no fit of its own. It takes r²SCAN's, with the third order multiplied by 1.06, the ratio of the two methods' cubic forces in one shaken supercell.", "The conductivity is the lattice's alone, with three-phonon, four-phonon and natural isotope scattering, and is a mean over directions unless one is named. Relaxation times were summed over a mesh of 29,791 wavevectors, except in the three lowest branches, which our own script summed over 6,000 distinct ones that crowd towards Γ. There the three- and four-phonon rates are interpolated, with the three-phonon ones near Γ calculated on meshes two and four times as fine. For longer waves than were calculated, both are taken to fall as the square of the frequency. What the full solution of the Boltzmann equation adds to the relaxation times' result was taken from a mesh of 9,261 wavevectors, and the tunnelling between branches was added."], "known_error": "This method missed our pass mark against measurements at 300 K. For 11 impurities that give few free carriers, r²SCAN's added thermal resistivity is typically off by a factor of 1.6, either way, where the mark was 1.5. The worst three are off by 2.5 to 3, and the conductivity itself typically by 22%. Of 21 pairs of their samples that differ clearly, 15 are in the right order. A twelfth impurity gave no result. No interstitial is in that check. It's much worse for dopants that give free carriers. For five in Si, 3C-SiC and GaN, the measured added resistivity is typically four times r²SCAN's, and can be far more, probably because the carriers' own scattering is left out. So these values aren't those of a crystal with that many free carriers. The change in the force constants is cut off beyond the nearest atoms, in every method alike. Against r²SCAN's own forces for a frozen sound wave, on ten dopants, that put the bonds' part of the scattering off by about 10% in the middle of the acoustic band, and by a typical factor of 1.5 (2.7 at worst) at the lowest frequencies tested, either way. Against published calculations of 12 defects, r²SCAN's added resistivity is within 40% for nine. For three shallow dopants it's about two to four times smaller than theirs, which we haven't explained."}, "results": {"r²SCAN": {"mean_conductivity_at_300_K_without_free_carriers_W_per_m_K": {"pure": 788, "1e17 per cm³": 782, "1e18 per cm³": 736, "1e19 per cm³": 517, "1e20 per cm³": 201, "1e21 per cm³": 54.1}, "defects_per_cm3_that_lower_it_by": {"a tenth": 1.6e+18, "half": 2.3e+19}, "with_1e20_defects_per_cm3": {"fall_at_300_K_percent": 74, "added_thermal_resistivity_at_300_K_m_K_per_kW": 3.7, "conductivity_at_300_K_with_part_of_the_scattering_W_per_m_K": {"the change of the bonds alone, as if the guest had no mass": 222}, "other_conductivities_W_per_m_K": {"at 200 K": {"pure": 1530, "with_defects": 269}, "at 400 K": {"pure": 588, "with_defects": 191}, "at 600 K": {"pure": 414, "with_defects": 176}, "with boundaries that limit free paths to 20 nm, at 300 K": {"pure": 67.5, "with_defects": 46.8}, "with boundaries that limit free paths to 100 nm, at 300 K": {"pure": 216, "with_defects": 92.2}, "with boundaries that limit free paths to 1000 nm, at 300 K": {"pure": 535, "with_defects": 134}}, "below_which_half_of_the_heat_is_carried_by_relaxation_times_at_300_K": {"frequency_THz": {"pure": 11}, "free_path_nm": {"pure": 270}}, "mean_scattering_rates_of_phonons_at_300_K_per_ns": {"3 THz": {"by_the_defects": 4.7, "by_their_bonds_alone": 4.4, "in_the_pure_crystal": 5.4}, "4 THz": {"by_the_defects": 27, "by_their_bonds_alone": 24, "in_the_pure_crystal": 9.0}, "6 THz": {"by_the_defects": 480, "by_their_bonds_alone": 480, "in_the_pure_crystal": 19}, "8 THz": {"by_the_defects": 310, "by_their_bonds_alone": 290, "in_the_pure_crystal": 27}, "12 THz": {"by_the_defects": 320, "by_their_bonds_alone": 160, "in_the_pure_crystal": 39}, "16 THz": {"by_the_defects": 230, "by_their_bonds_alone": 210, "in_the_pure_crystal": 69}}}, "lowest_resonance": {"frequency_THz": 5.8}, "the_guest's_neighbours": [{"to": "3 N", "distance_Å": 1.76, "stretching_constant_eV_per_Å2": 21.3}, {"to": "1 N", "distance_Å": 1.79, "stretching_constant_eV_per_Å2": 17.8}], "principal_stiffnesses_against_moving_that_atom_alone_eV_per_Å2": {"Al": [33.5, 36.3, 39.2]}}, "HSE06": {"mean_conductivity_at_300_K_without_free_carriers_W_per_m_K": {"pure": 879, "1e17 per cm³": 871, "1e18 per cm³": 814, "1e19 per cm³": 560, "1e20 per cm³": 219, "1e21 per cm³": 60.4}, "defects_per_cm3_that_lower_it_by": {"a tenth": 1.4e+18, "half": 2.1e+19}, "with_1e20_defects_per_cm3": {"fall_at_300_K_percent": 75, "added_thermal_resistivity_at_300_K_m_K_per_kW": 3.4, "conductivity_at_300_K_with_part_of_the_scattering_W_per_m_K": {"the change of the bonds alone, as if the guest had no mass": 240}, "other_conductivities_W_per_m_K": {"at 200 K": {"pure": 1720, "with_defects": 298}, "at 400 K": {"pure": 651, "with_defects": 206}, "at 600 K": {"pure": 460, "with_defects": 191}, "with boundaries that limit free paths to 20 nm, at 300 K": {"pure": 69.4, "with_defects": 48.2}, "with boundaries that limit free paths to 100 nm, at 300 K": {"pure": 226, "with_defects": 95.9}, "with boundaries that limit free paths to 1000 nm, at 300 K": {"pure": 579, "with_defects": 140}}, "below_which_half_of_the_heat_is_carried_by_relaxation_times_at_300_K": {"frequency_THz": {"pure": 11}, "free_path_nm": {"pure": 310}}, "mean_scattering_rates_of_phonons_at_300_K_per_ns": {"3 THz": {"by_the_defects": 4.2, "by_their_bonds_alone": 3.8, "in_the_pure_crystal": 4.7}, "4 THz": {"by_the_defects": 22, "by_their_bonds_alone": 19, "in_the_pure_crystal": 8.4}, "6 THz": {"by_the_defects": 500, "by_their_bonds_alone": 470, "in_the_pure_crystal": 16}, "8 THz": {"by_the_defects": 310, "by_their_bonds_alone": 300, "in_the_pure_crystal": 23}, "12 THz": {"by_the_defects": 330, "by_their_bonds_alone": 170, "in_the_pure_crystal": 35}, "16 THz": {"by_the_defects": 240, "by_their_bonds_alone": 220, "in_the_pure_crystal": 65}}}, "lowest_resonance": {"frequency_THz": 5.9}, "the_guest's_neighbours": [{"to": "3 N", "distance_Å": 1.75, "stretching_constant_eV_per_Å2": 22.5}, {"to": "1 N"}], "principal_stiffnesses_against_moving_that_atom_alone_eV_per_Å2": {"Al": [33.8, 36.8, 39.4]}}, "PBEsol": {"mean_conductivity_at_300_K_without_free_carriers_W_per_m_K": {"pure": 844, "1e17 per cm³": 837, "1e18 per cm³": 781, "1e19 per cm³": 536, "1e20 per cm³": 206, "1e21 per cm³": 55.3}, "defects_per_cm3_that_lower_it_by": {"a tenth": 1.4e+18, "half": 2.1e+19}, "with_1e20_defects_per_cm3": {"fall_at_300_K_percent": 76, "added_thermal_resistivity_at_300_K_m_K_per_kW": 3.7, "conductivity_at_300_K_with_part_of_the_scattering_W_per_m_K": {"the change of the bonds alone, as if the guest had no mass": 225}, "other_conductivities_W_per_m_K": {"at 200 K": {"pure": 1640, "with_defects": 269}, "at 400 K": {"pure": 626, "with_defects": 196}, "at 600 K": {"pure": 436, "with_defects": 182}, "with boundaries that limit free paths to 20 nm, at 300 K": {"pure": 69.5, "with_defects": 48.2}, "with boundaries that limit free paths to 100 nm, at 300 K": {"pure": 225, "with_defects": 95.6}, "with boundaries that limit free paths to 1000 nm, at 300 K": {"pure": 566, "with_defects": 137}}, "below_which_half_of_the_heat_is_carried_by_relaxation_times_at_300_K": {"frequency_THz": {"pure": 11}, "free_path_nm": {"pure": 290}}, "mean_scattering_rates_of_phonons_at_300_K_per_ns": {"3 THz": {"by_the_defects": 6.4, "by_their_bonds_alone": 5.9, "in_the_pure_crystal": 5.2}, "4 THz": {"by_the_defects": 45, "by_their_bonds_alone": 38, "in_the_pure_crystal": 9.2}, "6 THz": {"by_the_defects": 370, "by_their_bonds_alone": 390, "in_the_pure_crystal": 17}, "8 THz": {"by_the_defects": 260, "by_their_bonds_alone": 240, "in_the_pure_crystal": 23}, "12 THz": {"by_the_defects": 310, "by_their_bonds_alone": 190, "in_the_pure_crystal": 37}, "16 THz": {"by_the_defects": 230, "by_their_bonds_alone": 210, "in_the_pure_crystal": 69}}}, "lowest_resonance": {"frequency_THz": 5.3}, "the_guest's_neighbours": [{"to": "3 N", "distance_Å": 1.75, "stretching_constant_eV_per_Å2": 21.6}, {"to": "1 N"}], "principal_stiffnesses_against_moving_that_atom_alone_eV_per_Å2": {"Al": [32.0, 35.0, 37.3]}}}, "structure": {"host": {"cell_in_Å": {"r²SCAN": {"a": 3.613}, "HSE06": {"a": 3.597}, "PBEsol": {"a": 3.607}}, "sites_in_r²SCAN": [["B", "4a", 0.0, 0.0, 0.0], ["N", "4c", 0.25, 0.25, 0.25]], "starting_structure": "a measured one from the Crystallography Open Database"}, "the_guest's_place_in_r²SCAN_as_fractions_of_the_cell": [0.007, 0.993, 0.996], "nearby_atoms_in_r²SCAN_in_Å_from_the_guest_with_x_along_a_and_y_in_the_plane_of_a_and_b": [["Al", 0.0, 0.0, 0.0], ["N", -1.02, 1.02, -1.0], ["N", 0.99, 1.02, 1.04], ["N", -1.02, -0.99, 1.04], ["N", 0.94, -0.94, -1.2], ["B", 1.81, 1.86, 0.04], ["B", -1.86, -1.81, 0.04], ["B", -0.04, 1.87, -1.83], ["B", -1.87, 0.04, -1.83], ["B", -1.86, 1.86, 0.0], ["B", -1.86, 0.01, 1.86], ["B", -0.01, 1.86, 1.86], ["B", -0.06, -1.82, -1.92], ["B", 1.82, 0.06, -1.92], ["B", 1.81, -1.8, 0.74], ["B", 1.81, 0.12, 1.97], ["B", -0.12, -1.81, 1.97], ["B", 1.88, -1.88, -0.7]]}, "notes": {"on all the methods": ["These values are for this defect alone, spread at random, with no clusters or precipitates. The higher concentrations may be far more than the crystal can dissolve.", "A charged defect comes with free carriers or with other defects that balance its charge, and their own scattering is left out, as is any heat that carriers conduct. For a shallow dopant, the free carriers can scatter more than the dopant does.", "The charge's pull on the ions is included only within the supercell. In 16 tests in r²SCAN, carrying it on to 11 Å by Coulomb's law typically raised the added resistivity by about 10% (from −4 to +21%), so it's probably a little low here, unless other charges screen that pull. The rates at the lowest frequencies typically rose by half, and at most nearly threefold, while some others fell. In 56 more tests it moved the lowest resonance by over 10% in about a tenth, and at most by a factor of two.", "Spin–orbit coupling is left out.", "In r²SCAN, the added resistivity at 1e20 per cm³ changes by 2.1% without the finest mesh of wavevectors, by relaxation times, and by 0.31% if the second neighbours' own force constants come from the strain alone.", "In the small supercell, one k-point leaves a force of up to 0.15 eV/Å in r²SCAN on the structure that was relaxed with several. So the defect feels its periodic images strongly there, and the other methods' differences from r²SCAN are less sure.", "The pure crystal's own force constants and scattering rates were calculated once beforehand, in 86 core-hours, which the runs below leave out.", "VASP prints its BRMIX warning once in a charged cell's first, rough run, since that starts from neutral atoms' density. That one is harmless."]}, "run_times": ["r²SCAN relaxation in VASP (65 atoms): 530 s on 32 vCPUs (AMD EPYC).", "r²SCAN relaxation in VASP, 2 runs (65 to 217 atoms): 39 to 1,520 s each on 16 vCPUs (AMD EPYC).", "r²SCAN force constants in VASP, 5 runs (65 to 217 atoms): 1,462 to 2,863 s each on 16 vCPUs (AMD EPYC, Intel Xeon).", "the change in the force constants, and the supercell's stability, 8 runs: 1 to 2 s each on 4 vCPUs (AMD EPYC).", "the T-matrix, and the Boltzmann equation in phono3py, 3 runs: 327 to 343 s each on 16 vCPUs (AMD EPYC, Intel Xeon).", "the scattering's phase shifts, for any resonances, 3 runs: 75 to 101 s each on 16 vCPUs (AMD EPYC, Intel Xeon).", "HSE06 relaxation in VASP (65 atoms): 233 s on 16 vCPUs (AMD EPYC).", "HSE06 force constants in VASP (65 atoms): 1,691 s on 16 vCPUs (AMD EPYC).", "PBEsol relaxation in VASP (65 atoms): 58 s on 16 vCPUs (AMD EPYC).", "PBEsol force constants in VASP (65 atoms): 417 s on 16 vCPUs (AMD EPYC)."]}